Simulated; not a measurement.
{"formula": "Na2ZnSnO4", "space_group": "P2/m", "property": "Bader charges", "method": {"name": "r²SCAN, with Bader's analysis of the density", "program": "our DFT code", "known_error": "In our tests on over 100 crystals, our DFT code's and VASP's mean charges of an element differed by 0.01 e in the median, and by about 0.3 e at most, in perchlorates, where our DFT code's match a calculation with all the electrons."}, "notes": ["A Bader charge is not an oxidation state: in a salt it's usually smaller, and in an alloy it also counts how the atoms share the space.", "Our own script averages the atoms' charges, and gives any maximum of the density on a bond between two like atoms of a non-metal or metalloid to those atoms.", "The values leave out spin–orbit coupling.", "The remaining notes are on the crystal's structure and ground state.", "The gap of an oxide of Zn, Cd, In or tetravalent Sn in r²SCAN is often half the real one."], "values": {"mean_charges_e": {"Na": 0.87, "Zn": 1.31, "Sn": 2.46, "O": -1.38}, "mean_basin_volumes_Å3": {"Na": 7.8, "Zn": 9.2, "Sn": 10.1, "O": 14.1}}, "structure": {"cell": {"a": 5.413, "b": 3.136, "c": 5.677, "beta": 108.72}, "sites": [["Na", "1a", 0, 0, 0], ["Na", "1e", 0.5, 0.5, 0], ["Zn", "1f", 0, 0.5, 0.5], ["Sn", "1g", 0.5, 0, 0.5], ["O", "2m", 0.2464, 0, 0.7017], ["O", "2n", 0.2732, 0.5, 0.286]], "relaxed_in": "r²SCAN", "starting_structure": "a calculated one, made by putting other elements into a structure from the Materials Project or the Crystallography Open Database and relaxing it with the learned potential PET-OMat"}, "ground_state": {"method": "r²SCAN", "program": "our DFT code", "energy_above_hull_meV_per_atom": 32, "magnetic_order": "none"}, "run_times": {"this_property": ["Our DFT code, r²SCAN single point with Bader charges (8 atoms, 384 k-points): 6 s on 4 vCPUs (AMD EPYC)."]}}